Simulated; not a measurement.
{"formula": "Zr5ZnSb9", "space_group": "P4/n", "property": "orbital make-up of the electronic states", "method": {"name": "r²SCAN, with Löwdin's projections of the states", "program": "our DFT code", "known_error": "In our tests on 61 crystals, our DFT code and VASP agreed within 0.05 eV on a centre and 1 point on a share nine times in ten, but another choice of orbitals often changes a share by 10 to 60% of itself, and typically moves a centre by 0.1 eV, or by 0.3 for an early metal's d and 0.7 for a metal's p."}, "notes": ["Our DFT code projects the states on free atoms' orbitals, made orthogonal by Löwdin's method, and our own script averages over energy, so counts and shares are approximate.", "A shell's centre is the mean energy of the middle 80% of its filled states, over all its element's atoms, and its marks are the means around their 10% and 90% points. Its count includes its share of the bonds, so a formally empty shell has one too.", "In our tests against measurement (in arXiv:1505.05245 and arXiv:2007.11150), r²SCAN put the d states of Zn and Cd 1.6 to 3.2 eV too high.", "Energies are from the Fermi level, and states are counted down to −17 eV. A shell may have gaps between its marks, so its centre is a mean and needn't be a level. Weight in a distant band can pull a mark far out, and the centre too.", "Densities of states are of both spins, and are converged to about 5%, except beside narrow peaks and in dips. Those at the Fermi level are averaged over about 0.1 eV, so beside a steep edge they take in its tail.", "The rest of the states lies in shells that aren't named, such as most elements' outer s, or in no orbital, as between the atoms. Most metals' empty p shells aren't projected on, so their neighbours' counts and shares take in part of that weight.", "These states are calculated without spin–orbit coupling, which would split Sb 5p."], "values": {"filled_shells": {"Zr 4d": {"electrons_per_atom": 3.2, "centre_eV": -2.18, "lower_mark_eV": -6.7, "upper_mark_eV": -0.5}, "Zn 3d": {"electrons_per_atom": 9.9, "centre_eV": -7.74, "lower_mark_eV": -8.0, "upper_mark_eV": -7.6}, "Sb 5s": {"electrons_per_atom": 1.6, "centre_eV": -9.55, "lower_mark_eV": -11.8, "upper_mark_eV": -5.7}, "Sb 5p": {"electrons_per_atom": 3.5, "centre_eV": -3.09, "lower_mark_eV": -6.6, "upper_mark_eV": -1.1}}, "states_at_the_fermi_level_per_eV_per_atom": 0.3, "mean_states_per_eV_per_atom_in_ranges_from_the_fermi_level": {"−1.5 to 0 eV": 0.55, "−0.3 to 0 eV": 0.36, "0 to 0.3 eV": 0.33, "0 to 1.5 eV": 0.33}, "shares_at_the_fermi_level_percent": {"Zr 4d": 51, "Sb 5p": 35, "Sb 5s": 4, "the rest": 9}, "states_at_the_fermi_level_per_eV_per_atom_of_its_element": {"Zr 4d": 0.47, "Zn 3d": 0.01, "Sb 5s": 0.022, "Sb 5p": 0.18}}, "structure": {"origin_choice": 2, "cell": {"a": 8.973, "c": 8.755}, "sites": [["Zr", "2c", 0.25, 0.25, 0.258], ["Zr", "8g", 0.0492, 0.6477, 0.2648], ["Zn", "2a", 0.25, 0.75, 0], ["Sb", "2c", 0.25, 0.25, 0.6076], ["Sb", "8g", 0.0342, 0.1593, -0.0004], ["Sb", "8g", 0.051, 0.6504, 0.617]], "relaxed_in": "r²SCAN", "starting_structure": "a guess, made by putting other elements into another crystal's structure, and relaxing or resizing it with learned potentials"}, "ground_state": {"method": "r²SCAN", "program": "our DFT code", "energy_above_hull_meV_per_atom": 7, "magnetic_order": "none"}, "notes_on_the_results": {"notes": ["Within 1.5 eV of the Fermi level the density of states, per eV and atom and averaged over about 0.1 eV, is highest (1.08) at the lower end of that range. Within 1.5 eV of the Fermi level it is lowest (0.26) at +1.05 eV."]}, "run_times": {"this_property": ["Our DFT code, r²SCAN single point with density of states (30 atoms, 4×4×4 k-mesh, 8×8×8 k-mesh for the density of states): 3.9 min on 16 vCPUs (Intel Xeon)."]}}